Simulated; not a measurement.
{"formula": "HoBi2O4Cl", "space_group": "P4/mmm", "property": "Seebeck coefficient against doping and temperature", "of": {"carriers": "electrons"}, "method": {"name": "Boltzmann equation at a constant relaxation time, on r²SCAN's bands with spin–orbit coupling", "program": "VASP 6.6.1 and BoltzTraP2 26.3.1", "known_error": "In our only tests with gaps over 1 eV in r²SCAN, on three oxides and TiCoSb, whose gaps reach 2.2 eV, it fell short of all 14 measured coefficients, typically by a third."}, "notes": ["The bands are VASP's, with its own PAW files, since our DFT code can't give spin–orbit coupling with the PAW files that we made to hold 4f in the core. So their gap without the coupling can differ from the ground state's.", "BoltzTraP2 interpolated the bands from 214 k-points that symmetry leaves distinct, and misses further points near the edges by about 1 meV.", "Each mass is that of one parabolic band with as many electrons and the same conductivity or Seebeck coefficient.", "The values without an axis are for grains of all orientations side by side.", "While one sign of carrier conducts, the coefficient depends on how the relaxation time changes with energy, and not on its length. The second set of values has scattering in proportion to the density of states, which in doped crystals missed measurements by more, nearly always falling short, and sometimes had the wrong sign.", "The highest power factor is sought among the dopings of 10¹⁷ to 10²¹ per cm³ that give the coefficient the carriers' own sign, and leave the Fermi level within 0.5 eV of the gap.", "Doping only moves the Fermi level in the static crystal's bands, which is crude at 10²¹ per cm³. Phonon drag and polarons are left out, and whether the crystal can be so doped or so heated isn't calculated.", "The remaining notes are on the crystal's structure and ground state.", "Ho is calculated as trivalent, with its 4f electrons held in the core, so their moment and levels are left out. Its PAW file is pslibrary's, regenerated with an added f projector that was set by agreement with VASP.", "The gap in r²SCAN is typically 20 to 30% too narrow, by our tests.", "With spin–orbit coupling a gap in r²SCAN is usually too narrow, so it needn't be nearer the real one than the gap without.", "The ground state's values with spin–orbit coupling are our DFT code's without it, plus the changes that VASP finds in r²SCAN, since our DFT code can't add it with our PAW files that hold 4f electrons in the core."], "caution": "Some of these results are doubtful; see the notes after them.", "structure": {"cell": {"a": 3.848, "c": 8.965}, "sites": [["Ho", "1a", 0, 0, 0], ["Bi", "2h", 0.5, 0.5, 0.2766], ["O", "4i", 0, 0.5, 0.1523], ["Cl", "1b", 0, 0, 0.5]], "relaxed_in": "r²SCAN", "starting_structure": "a measured one from the Crystallography Open Database"}, "values": {"net_doping_per_cm3": [1e+18, 1e+19, 1e+20, 1e+21], "seebeck_coefficient_microvolt_per_K": {"300 K": [-347, -163, -47, null], "600 K": [-438, -245, -90, null], "900 K": [-493, -298, -126, null]}, "seebeck_coefficient_with_scattering_by_density_of_states_microvolt_per_K": {"300 K": [-296, -122, -24, null], "600 K": [-386, -196, -51, null], "900 K": [-437, -243, -77, null]}, "seebeck_coefficient_by_axis_microvolt_per_K": {"a": {"300 K": [-348, -164, -47, null], "600 K": [-439, -247, -92, null], "900 K": [-496, -300, -130, null]}, "c": {"300 K": [-345, -162, -43, null], "600 K": [-434, -241, -82, null], "900 K": [-484, -288, -111, null]}}, "conductivity_over_relaxation_time_1e18_per_ohm_m_s": {"300 K": [0.088, 0.87, 7.8, null], "600 K": [0.084, 0.83, 7.6, null], "900 K": [0.08, 0.79, 7.3, null]}, "conductivity_over_relaxation_time_by_axis_1e18_per_ohm_m_s": {"a": {"300 K": [0.1, 1.0, 9.2, null], "600 K": [0.099, 0.98, 9.0, null], "900 K": [0.094, 0.94, 8.8, null]}, "c": {"300 K": [0.059, 0.58, 4.9, null], "600 K": [0.055, 0.55, 4.7, null], "900 K": [0.051, 0.5, 4.4, null]}}, "undoped_seebeck_coefficient_microvolt_per_K": {"900 K": -622}, "undoped_seebeck_coefficient_with_scattering_by_density_of_states_microvolt_per_K": {"900 K": -958}, "undoped_seebeck_coefficient_by_axis_microvolt_per_K": {"a": {"900 K": -653}, "c": {"900 K": -515}}, "undoped_conductivity_over_relaxation_time_1e18_per_ohm_m_s": {"900 K": 0.00017}, "undoped_conductivity_over_relaxation_time_by_axis_1e18_per_ohm_m_s": {"a": {"900 K": 0.0002}, "c": {"900 K": 0.00012}}, "undoped_carriers_of_each_sign_per_cm3": {"900 K": 1800000000000000.0}, "fermi_level_above_the_conduction_band_bottom_eV": {"300 K": [-0.04, 0.04, 0.23, null], "600 K": [-0.13, 0.0, 0.21, null], "900 K": [-0.25, -0.06, 0.19, null]}, "conductivity_mass_in_electron_masses": {"300 K": [0.32, 0.32, 0.36, null], "600 K": [0.33, 0.34, 0.37, null], "900 K": [0.35, 0.36, 0.39, null]}, "seebeck_mass_in_electron_masses": {"300 K": [0.32, 0.32, 0.34, null], "600 K": [0.33, 0.33, 0.34, null], "900 K": [0.33, 0.33, 0.35, null]}, "highest_power_factor_over_relaxation_time_1e10_W_per_m_K2_s": {"300 K": 2.4, "600 K": 6.6, "900 K": 12}, "doping_at_that_power_factor_per_cm3": {"300 K": 2e+19, "600 K": 5e+19, "900 K": 8e+19}, "seebeck_coefficient_at_that_power_factor_microvolt_per_K": {"300 K": -134, "600 K": -133, "900 K": -138}, "gap_of_these_bands_eV": 1.73}, "ground_state": {"method": "r²SCAN", "program": "our DFT code", "energy_above_hull_meV_per_atom": 0, "magnetic_order_without_4f_moments": "none"}, "notes_on_the_results": {"notes": ["The bands have a gap of 1.73 eV, against a gap of 1.88 eV without spin–orbit coupling. The 4f electrons of Ho are held in the core. That leaves out their moments, which would scatter the carriers, and their levels, which may lie in the gap and trap them.", "Within 0.3 eV of their bottom, the conduction bands have minima at Γ (one valley).", "The undoped values hang on the gap, and the coefficient above all on the assumption that electrons and holes have the same relaxation time. At 900 K they hold only for a perfect crystal, since a real one's defects can outnumber so few carriers. At 900 K the coefficient can be tens of μV/K off, since the sums count no state over 18 kT from the Fermi level. At 300 and 600 K the gap is too wide for the sums to give them.", "A null Seebeck coefficient at one doping is where the Fermi level would lie over 0.5 eV beyond the gap, which wasn't calculated.", "The remaining notes are on the crystal's structure and ground state.", "The ground state's band edges weren't searched for again with spin–orbit coupling, so its gap with that may be too wide."]}, "run_times": {"this_property": ["VASP, r²SCAN single point, 2 runs (8 atoms): 41 s (32 k-points, light settings) and 87 s (144 k-points) on 4 vCPUs (AMD EPYC).", "VASP, r²SCAN single point with band energies (8 atoms, 72 k-points, bands at 84 k-points): 3.9 min on 4 vCPUs (AMD EPYC).", "VASP, r²SCAN+SOC single point with band energies, 3 runs (8 atoms, 72 k-points): from 4.7 min (bands at 54 k-points) to 11 min (bands at 156 k-points) on 16 vCPUs (AMD EPYC), summing to 21 min.", "BoltzTraP2, band interpolation and Boltzmann transport (8 atoms, 5 bands, 214 irreducible k-points): 5 s on 4 vCPUs (AMD EPYC).", "BoltzTraP2, band interpolation and search for valleys (8 atoms, 5 bands, 214 irreducible k-points): 3 s on 4 vCPUs (AMD EPYC).", "Together these used 6.1 vCPU-hours."]}}